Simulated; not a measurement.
{"formula": "LiCu3TiSe4", "space_group": "P-43m", "property": "relaxed structure and formation energy", "method": {"name": "r²SCAN", "program": "dft", "known_error": "On compounds other than oxides and halides in our tests, it missed measured formation enthalpies by 0.06 eV per atom and volumes by 1.6% on average. Its competing phases and elements may have used any of our builds. Put on one zero, their energies agreed within 0.13 meV per atom in nine of ten, but about one magnetic run in fifty ended in another state."}, "notes": ["A learned potential took the relaxation's first steps, and DFT finished it. No distortion of lower symmetry was looked for, except any that an order of spins or orbitals brings, so the crystal may be unstable against one.", "The hull is built from a list of measured and predicted phases of these elements, in the same method. Most of those were relaxed by a learned potential and then loosely by DFT, which in a few left the potential's cell as it was.", "In our tests the cohesive energies of 22 transition metals missed by 0.4 eV per atom on average, and a compound carries its elements' errors in proportion.", "The formation energy is relative to bcc Li, fcc Cu, ω-Ti (lower in r²SCAN than its usual form) and trigonal Se.", "Our list of phases has no other structure of this formula, so none was compared.", "r²SCAN puts Cu's and Ag's filled d levels too high, so such a compound's gap is typically 0.6 to 1.1 eV too narrow, and can close."], "structure": {"cell": {"a": 5.707}, "sites": [["Li", "1a", 0, 0, 0], ["Cu", "3c", 0, 0.5, 0.5], ["Ti", "1b", 0.5, 0.5, 0.5], ["Se", "4e", 0.2572, 0.2572, 0.2572]], "relaxed_in": "r²SCAN", "before_relaxation": {"source": "a calculated one, made by putting other elements into a structure from the Materials Project or the Crystallography Open Database and relaxing it with the learned potential PET-OMat", "space_group": "P-43m", "cell": {"a": 5.755}, "sites": [["Li", "1a", 0, 0, 0], ["Cu", "3c", 0, 0.5, 0.5], ["Ti", "1b", 0.5, 0.5, 0.5], ["Se", "4e", 0.2575, 0.2575, 0.2575]]}}, "values": {"formation_energy_eV_per_atom": -0.827, "energy_above_hull_meV_per_atom": 0, "cohesive_energy_eV_per_atom": 3.94, "band_gap_eV": 1.47, "gap_is_direct": false, "least_direct_gap_eV": 1.9, "density_g_per_cm3": 5.01, "volume_Å3_per_atom": 20.66, "magnetic_order": "none", "dimensions_of_bonding": 3, "is_polar": false, "nearest_neighbours_Å": {"Ti–Se": 2.4, "Cu–Se": 2.45, "Li–Se": 2.54}, "neighbours": {"Li": "4 Se at 2.54 Å [LiSe₄ tetrahedron]", "Cu": "4 Se at 2.45 Å and 2 Ti at 2.85 Å [CuSe₄ tetrahedron]", "Ti": "4 Se at 2.40 Å and 6 Cu at 2.85 Å [TiSe₄ tetrahedron]", "Se": "1 Ti at 2.40 Å, 3 Cu at 2.45 Å and 1 Li at 2.54 Å"}, "lowest_mixture_of_other_formulas": [{"formula": "Cu4TiSe4", "space_group": "I-42m", "share_of_atoms": 0.5, "formation_energy_eV_per_atom": -0.583, "structure_is_by_analogy": true}, {"formula": "Cu2TiSe3", "space_group": "C2/m", "share_of_atoms": 0.333, "formation_energy_eV_per_atom": -0.763, "structure_is_by_analogy": true}, {"formula": "Li2Se", "space_group": "Fm-3m", "share_of_atoms": 0.167, "formation_energy_eV_per_atom": -1.429, "structure_is_from": "the Materials Project"}], "energy_above_that_mixture_meV_per_atom": -43}, "measured": ["Measured: band gap 1.86 eV (powder, diffuse reflectance)."], "notes_on_the_results": {"notes": ["Through its 4 Se, Li shares corners with 12 Cu and 4 Ti. Through its 4 Se, Cu shares edges with 2 Ti, and corners with 4 Li and 8 Cu (Cu–Se–Cu 111°). Through its 4 Se, Ti shares edges with 6 Cu, and corners with 4 Li.", "The relaxed crystal is itself among the listed phases, one from OQMD.", "No moments survive from a start with parallel spins.", "The band gap is indirect, from R to X. The least direct gap lies at a point near k = (0.5, 0.5, 0.25). Here k is in the reciprocal axes of the conventional cell."]}, "run_times": {"relaxation_and_ground_state": ["The learned potential PET-MAD, first guess at the structure, which DFT may not use (9 atoms): 14 s on 4 vCPUs (AMD EPYC).", "r²SCAN single point, 2 runs (9 atoms): 18 s (256 k-points) and 21 s (54 k-points, spin-polarised) on 4 vCPUs (Intel Xeon).", "r²SCAN relaxation (9 atoms, 54 k-points, 5 steps): 15 s on 4 vCPUs (Intel Xeon).", "r²SCAN single point with band energies, 3 runs (9 atoms, 54 k-points): from 14 s (bands at 28 k-points) to 15 s (bands at 10 k-points) on 4 vCPUs (Intel Xeon), summing to 43 s.", "Together these used 7.4 vCPU-minutes."]}}